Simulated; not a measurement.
{"formula": "La6OsO12", "space_group": "R-3", "property": "Mössbauer parameters", "of": {"nucleus": "189Os"}, "method": {"name": "r²SCAN", "program": "dft", "known_error": "These runs use the DFT code's usual PAW data, as the ground state did."}, "notes": ["The parameters are for atoms at rest. Velocities are for the γ ray of 36.2 keV. The coupling is eQVzz, for the ground level's tabulated quadrupole moment Q of +860 mb (Stone, IAEA, INDC(NDS)-0833, 2021).", "The hyperfine field rests on the calculated magnetic order, leaves out its orbital and dipolar parts, which can be as large, and isn't given as a value. It has hardly been tested at this nucleus, and may be several times off.", "The isomer shift is against a source of ¹⁸⁹Ir, from the density at the nucleus by a straight line that is fitted to the measured shifts of 5 sites. So few sites, none of them in an alloy, make the known error itself unsure, and three of them are complex ions, which we calculated in salts of our own choice. We haven't compared this nucleus's calculated couplings with measured ones.", "Spin–orbit coupling is left out, which can move the gradients at and beside Os. In our tests it moved some heavy elements' by next to nothing, and Bi's in Bi₂Se₃ by over half.", "The gradients are those of the magnetic state, whose order, uneven filling of the orbitals or slight distortion can give a site a gradient or an asymmetry that the structure's symmetry forbids.", "The gradient at Os depends on how its open d shell is filled, which spin–orbit coupling, left out here, can change. In our tests on four salts of Fe with nearly degenerate d orbitals, the splittings were mostly 1.6 to 3 times too large.", "Where the asymmetry is near 1, the signs and Vzz's axis say little.", "The remaining notes are on the crystal's structure and ground state.", "The magnetic orders were compared without spin–orbit coupling, which is strong on Os, and can change which is lowest.", "r²SCAN can choose the wrong magnetic order, or give one to a crystal that really has none."], "caution": "The crystal's structure or ground state is in some doubt; see the notes after the results.", "structure": {"cell": {"a": 10.306, "c": 9.927}, "sites": [["La", "18f", 0.0478, 0.2557, 0.649], ["Os", "3a", 0, 0, 0], ["O", "18f", 0.0374, 0.2279, 0.4048], ["O", "18f", 0.0411, 0.1761, 0.8944]], "relaxed_in": "r²SCAN", "starting_structure": "a calculated one from the Open Quantum Materials Database"}, "values": {"sites": {"Os": {"isomer_shift_mm_per_s": -0.83, "quadrupole_coupling_mm_per_s": -11.65, "Vzz_1e21_V_per_m2": -16.4, "asymmetry": 0.81, "Vzz_axis": "towards a neighbouring O", "contact_hyperfine_field_T": null}}}, "ground_state": {"method": "r²SCAN", "program": "dft", "energy_above_hull_meV_per_atom": 3, "magnetic_order": "ferromagnetic", "kind_of_order_is_decided_in_this_method": false}, "notes_on_the_results": {"notes": ["At Os the calculation gives a contact hyperfine field of −62.8 T, counted as positive along the crystal's net spin moment.", "By Löwdin's projections in the DFT code, Os's d orbitals hold 5.55 electrons, and dxy + dx²−y² − (dxz + dyz)/2 − dz² is −0.42, with z along the axis of Vzz. These counts move charge from anions to cations, so they compare only between sites with like neighbours, and to about 0.03 electron. A positive imbalance makes Vzz more positive, but uneven p orbitals, which aren't counted, often outweigh it.", "The remaining notes are on the crystal's structure and ground state.", "The magnetic order is undecided, since the lowest states are too close to rank with confidence.", "A distortion to a lower symmetry strains the crystal by up to 0.5% and shifts atoms by up to 0.05 Å, which is averaged out in the structure that is given.", "Without a U, the gap in r²SCAN of a compound with moments on an open d shell can be several times too narrow."]}, "run_times": {"this_property": ["r²SCAN single point with electric field gradients (19 atoms, 144 k-points, spin-polarised): 2.4 min on 16 vCPUs (Intel Xeon).", "r²SCAN single point (19 atoms, 144 k-points, spin-polarised): 49 s on 16 vCPUs (AMD EPYC).", "Together these used 51 vCPU-minutes."]}}